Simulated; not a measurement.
{"formula": "K2CePaSe4", "space_group": "P2/m", "property": "band gap", "method": {"name": "HSE06, without phonons or spin–orbit coupling", "program": "dft", "known_error": "In our tests HSE06 left no gap in two magnets that are measured to have one of about 1 eV or more."}, "notes": ["The calculation keeps the crystal's symmetry, so it could miss a gap that needs orbitals or charges to order, or atoms to pair.", "The remaining notes are on the crystal's structure and ground state.", "Few compounds of Pa have been made, so a missing competing phase is likelier than usual.", "r²SCAN leaves the 4f electron of trivalent Ce at the Fermi level, which can make an insulator a metal. A partly filled 4f shell has several states in r²SCAN, and a calculation can end in one that is up to 0.1 eV per atom above the lowest.", "A partly filled 5f shell has several states in r²SCAN, and a calculation can end in one that is up to 0.1 eV per atom above the lowest, with another gap and another ranking of the magnetic orders.", "r²SCAN puts the filled 5f levels of protactinium too high and the empty ones too low, which can close a gap, and then makes its magnetic order unreliable.", "r²SCAN+rVV10 can give a metal moments that are too large, or that the real one lacks, and can choose the wrong order."], "caution": "The crystal's structure or ground state is in some doubt; see the notes after the results.", "values": {"band_gap_eV": 0.0}, "structure": {"cell": {"a": 7.476, "b": 4.283, "c": 7.983, "beta": 108.07}, "sites": [["K", "1a", 0, 0, 0], ["K", "1e", 0.5, 0.5, 0], ["Ce", "1f", 0, 0.5, 0.5], ["Pa", "1g", 0.5, 0, 0.5], ["Se", "2m", 0.2453, 0, 0.716], ["Se", "2n", 0.268, 0.5, 0.2858]], "relaxed_in": "r²SCAN+rVV10", "starting_structure": "a calculated one from the Alexandria database"}, "ground_state": {"method": "r²SCAN+rVV10", "program": "dft", "energy_above_hull_meV_per_atom": 27, "band_gap_eV": 0.0, "band_gap_with_spin_orbit_eV": 0.0, "magnetic_order": "ferromagnetic", "kind_of_order_is_decided_in_this_method": false}, "notes_on_the_results": {"notes": ["It isn't counted as a half-metal in HSE06: the minority spin has a gap of 3.14 eV, but the Fermi level lies at or beyond its upper edge.", "The remaining notes are on the crystal's structure and ground state.", "The ground state's moments on protactinium are the spins alone, without the orbital moments that spin–orbit coupling brings. The real moments on protactinium, and their order, may be quite different, or they may vanish.", "The magnetic order is undecided, since the lowest states are too close to rank with confidence.", "Spin–orbit coupling takes the ground state's density of states at the Fermi level from 0.36 to 0.44 per eV per atom."]}, "run_times": {"this_property": ["HSE06 single point with band energies, 2 runs (8 atoms, 72 k-points, bands at 7 k-points, spin-polarised): 13 to 32 min each on 16 vCPUs (Intel Xeon).", "PBEsol+U single point, 3 runs (8 atoms, 12 k-points, spin-polarised): 34 s to 1.9 min each on 4 vCPUs (Intel Xeon), summing to 3.1 min.", "PBEsol+U search for the lowest filling of the orbitals (8 atoms, 12 k-points, spin-polarised, light settings): 1.9 min on 4 vCPUs (Intel Xeon).", "HSE06 single point with band energies, with its SCF unconverged, 4 runs (8 atoms, 72 k-points, bands at 7 k-points, spin-polarised): 1.9 to 6.3 min each on 16 vCPUs (Intel Xeon), summing to 17 min.", "Together these used 17 vCPU-hours."]}}